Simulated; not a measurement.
{"material": "amorphous Sm₀.₉Si₀.₁O₁.₅₅ on 4H-SiC", "family": "amorphous insulators on GaN and silicon carbide", "design": {"channel": "4H-SiC", "host": "Sm", "guest": "Si", "share": 0.1, "nitrogen": 0}, "what": "one periodic stack of amorphous Sm₀.₉Si₀.₁O₁.₅₅ and 4H-SiC(0001), with two interfaces", "formula": "Sm32C120H24O68Si124", "method": "Quenched from the melt with the learned potential PET-MAD, and partly relaxed in r²SCAN (our DFT code) with the channel's inner planes held. The barriers use this stack's line-up, HSE06 edges for the channel, and dielectric-dependent PBE0 edges for the vibrating glass. The channel is two mirrored halves, whose backs are capped with hydrogen and face each other across a gap.", "check_against_measurements": {"summary": "Barriers for holes were compared with 18 photoemission values from three groups, mostly of simple oxides on GaN. A change of insulator within one group's values was 0.63 eV off, against 1.03 eV for predicting no change, but among the metal oxides alone it was hardly better than predicting no change. Barriers for electrons failed the same check (1.6 eV off, no better than no change), and oxynitrides, the interface's own dipole and the other properties are unchecked.", "properties": {"barrier for holes": {"bar": "missed, with an error in a change of 0.63 eV, where 0.5 was allowed and predicting no change gives 1.03", "least_change_taken_as_resolved": "0.65 eV"}}, "failed": {"barrier for electrons": "an error in a change of 1.63 eV, against a bar of 0.50 and 1.60 for predicting no change"}}, "caveats": ["The learned potential treated Sm as Y. DFT has Sm with its 4f shell in the core, so the edges leave out any 4f levels.", "The hybrid's gaps of these glasses can miss those of real films by about 2 eV either way. Silica's is 9.9 eV against a measured 8.9 (Afanas'ev and Stesmans, 2000), and MgO's barriers on GaN are 2.3 eV for holes and 0.1 for electrons, against a measured 1.2 and 2.8 (Supardan and colleagues, 2019)."], "caution": "Some of these results are doubtful; see the notes after them.", "quench_ps": 13.8, "barriers_ev": {"electrons": 0.835, "holes": 1.523}, "r2scan_gap_at_one_k_point_ev": 2.276, "largest_force_left_ev_angstrom": 0.37, "structure_from_learned_potential": {"lattice_angstrom": [[9.228, 5.328, 0.0], [-9.228, 5.328, 0.0], [0.0, 0.0, 45.087]], "sites_fractional": [["Si", 0.0001, 0.5023, 0.6073], ["Si", 0.171, 0.8353, 0.6105], ["Si", 0.0013, 0.0014, 0.6004], ["Si", 0.1675, 0.3378, 0.6077], ["Si", 0.3343, 0.6684, 0.6094], ["Si", 0.3393, 0.1708, 0.6094], ["Si", 0.5, 0.5024, 0.6078], ["Si", 0.6651, 0.8341, 0.6088], ["Si", 0.5041, 0.0049, 0.6078], ["Si", 0.6705, 0.3371, 0.6077], ["Si", 0.8293, 0.6667, 0.6102], ["Si", 0.8376, 0.1708, 0.6079], ["C", 0.1683, 0.6694, 0.5945], ["C", 0.3345, 0.0026, 0.5949], ["C", 0.1698, 0.1694, 0.5948], ["C", 0.3336, 0.502, 0.5938], ["C", 0.501, 0.8354, 0.5944], ["C", 0.5018, 0.3357, 0.594], ["C", 0.6675, 0.6697, 0.5944], ["C", 0.8333, 0.0009, 0.594], ["C", 0.6712, 0.1701, 0.5936], ["C", 0.8346, 0.5054, 0.5939], ["C", 0.0006, 0.8329, 0.5958], ["C", 0.0015, 0.3354, 0.5934], ["Si", 0.1675, 0.6675, 0.5526], ["Si", 0.3338, 0.0003, 0.5527], ["Si", 0.168, 0.1677, 0.5515], ["Si", 0.3332, 0.5009, 0.5522], ["Si", 0.4996, 0.8331, 0.5524], ["Si", 0.5004, 0.3335, 0.5522], ["Si", 0.6665, 0.6667, 0.5524], ["Si", 0.8324, 0.9999, 0.5513], ["Si", 0.6675, 0.1675, 0.552], ["Si", 0.8331, 0.501, 0.5522], ["Si", 0.9999, 0.8321, 0.552], ["Si", 0.0001, 0.3342, 0.5518], ["C", 0.1667, 0.5, 0.5381], ["C", 0.3333, 0.8333, 0.5381], ["C", 0.1667, 1.0, 0.5381], ["C", 0.3333, 0.3333, 0.5381], ["C", 0.5, 0.6667, 0.5381], ["C", 0.5, 0.1667, 0.5381], ["C", 0.6667, 0.5, 0.5381], ["C", 0.8333, 0.8333, 0.5381], ["C", 0.6667, 1.0, 0.5381], ["C", 0.8333, 0.3333, 0.5381], ["C", 0.0, 0.6667, 0.5381], ["C", 0.0, 0.1667, 0.5381], ["Si", 0.1667, 0.5, 0.4961], ["Si", 0.3333, 0.8333, 0.4961], ["Si", 0.1667, 1.0, 0.4961], ["Si", 0.3333, 0.3333, 0.4961], ["Si", 0.5, 0.6667, 0.4961], ["Si", 0.5, 0.1667, 0.4961], ["Si", 0.6667, 0.5, 0.4961], ["Si", 0.8333, 0.8333, 0.4961], ["Si", 0.6667, 1.0, 0.4961], ["Si", 0.8333, 0.3333, 0.4961], ["Si", 0.0, 0.6667, 0.4961], ["Si", 0.0, 0.1667, 0.4961], ["C", 0.1667, 0.6667, 0.4821], ["C", 0.3333, 0.0, 0.4821], ["C", 0.1667, 0.1667, 0.4821], ["C", 0.3333, 0.5, 0.4821], ["C", 0.5, 0.8333, 0.4821], ["C", 0.5, 0.3333, 0.4821], ["C", 0.6667, 0.6667, 0.4821], ["C", 0.8333, 0.0, 0.4821], ["C", 0.6667, 0.1667, 0.4821], ["C", 0.8333, 0.5, 0.4821], ["C", 0.0, 0.8333, 0.4821], ["C", 0.0, 0.3333, 0.4821], ["Si", 0.1667, 0.6667, 0.4403], ["Si", 0.3333, 0.0, 0.4403], ["Si", 0.1667, 0.1667, 0.4403], ["Si", 0.3333, 0.5, 0.4403], ["Si", 0.5, 0.8333, 0.4403], ["Si", 0.5, 0.3333, 0.4403], ["Si", 0.6667, 0.6667, 0.4403], ["Si", 0.8333, 0.0, 0.4403], ["Si", 0.6667, 0.1667, 0.4403], ["Si", 0.8333, 0.5, 0.4403], ["Si", 0.0, 0.8333, 0.4403], ["Si", 0.0, 0.3333, 0.4403], ["C", 1.0, 0.5, 0.4264], ["C", 0.1667, 0.8333, 0.4264], ["C", 0.0, 0.0, 0.4264], ["C", 0.1667, 0.3333, 0.4264], ["C", 0.3333, 0.6667, 0.4264], ["C", 0.3333, 0.1667, 0.4264], ["C", 0.5, 0.5, 0.4264], ["C", 0.6667, 0.8333, 0.4264], ["C", 0.5, 1.0, 0.4264], ["C", 0.6667, 0.3333, 0.4264], ["C", 0.8333, 0.6667, 0.4264], ["C", 0.8333, 0.1667, 0.4264], ["Si", 1.0, 0.5, 0.3844], ["Si", 0.1667, 0.8333, 0.3844], ["Si", 0.0, 0.0, 0.3844], ["Si", 0.1667, 0.3333, 0.3844], ["Si", 0.3333, 0.6667, 0.3844], ["Si", 0.3333, 0.1667, 0.3844], ["Si", 0.5, 0.5, 0.3844], ["Si", 0.6667, 0.8333, 0.3844], ["Si", 0.5, 1.0, 0.3844], ["Si", 0.6667, 0.3333, 0.3844], ["Si", 0.8333, 0.6667, 0.3844], ["Si", 0.8333, 0.1667, 0.3844], ["C", 0.1667, 0.6667, 0.3704], ["C", 0.3333, 0.0, 0.3704], ["C", 0.1667, 0.1667, 0.3704], ["C", 0.3333, 0.5, 0.3704], ["C", 0.5, 0.8333, 0.3704], ["C", 0.5, 0.3333, 0.3704], ["C", 0.6667, 0.6667, 0.3704], ["C", 0.8333, 0.0, 0.3704], ["C", 0.6667, 0.1667, 0.3704], ["C", 0.8333, 0.5, 0.3704], ["C", 0.0, 0.8333, 0.3704], ["C", 0.0, 0.3333, 0.3704], ["H", 0.1667, 0.6667, 0.3467], ["H", 0.3333, 0.0, 0.3467], ["H", 0.1667, 0.1667, 0.3467], ["H", 0.3333, 0.5, 0.3467], ["H", 0.5, 0.8333, 0.3467], ["H", 0.5, 0.3333, 0.3467], ["H", 0.6667, 0.6667, 0.3467], ["H", 0.8333, 0.0, 0.3467], ["H", 0.6667, 0.1667, 0.3467], ["H", 0.8333, 0.5, 0.3467], ["H", 0.0, 0.8333, 0.3467], ["H", 0.0, 0.3333, 0.3467], ["Si", 0.0036, 0.5057, 0.999], ["Si", 0.1649, 0.8422, 0.0005], ["Si", 0.9949, 0.0003, 0.9976], ["Si", 0.1607, 0.3311, 0.9991], ["Si", 0.3364, 0.6652, 0.0026], ["Si", 0.3325, 0.1672, 0.9991], ["Si", 0.499, 0.4978, 0.0033], ["Si", 0.6632, 0.8301, 0.002], ["Si", 0.4942, 0.997, 0.0005], ["Si", 0.6685, 0.3379, 0.0], ["Si", 0.8334, 0.6685, 0.9986], ["Si", 0.8281, 0.1681, 0.9987], ["C", 0.1704, 0.6723, 0.0129], ["C", 0.3319, 0.0027, 0.0146], ["C", 0.1635, 0.1656, 0.0126], ["C", 0.3298, 0.4963, 0.0147], ["C", 0.4993, 0.8326, 0.015], ["C", 0.4995, 0.3327, 0.0143], ["C", 0.6663, 0.666, 0.0147], ["C", 0.8295, 0.0007, 0.0127], ["C", 0.6631, 0.167, 0.0134], ["C", 0.8363, 0.5037, 0.0134], ["C", 0.9963, 0.8357, 0.0136], ["C", 0.9965, 0.3344, 0.0131], ["Si", 0.1672, 0.6678, 0.0557], ["Si", 0.3329, 0.0008, 0.056], ["Si", 0.1658, 0.1659, 0.0551], ["Si", 0.3322, 0.4988, 0.0565], ["Si", 0.5, 0.8334, 0.0567], ["Si", 0.4998, 0.3327, 0.0562], ["Si", 0.6673, 0.6668, 0.0564], ["Si", 0.8331, 0.0004, 0.0555], ["Si", 0.6664, 0.167, 0.0555], ["Si", 0.8342, 0.5007, 0.0555], ["Si", 0.9993, 0.8341, 0.0555], ["Si", 0.9989, 0.3333, 0.0554], ["C", 0.1667, 0.5, 0.0697], ["C", 0.3333, 0.8333, 0.0697], ["C", 0.1667, 1.0, 0.0697], ["C", 0.3333, 0.3333, 0.0697], ["C", 0.5, 0.6667, 0.0697], ["C", 0.5, 0.1667, 0.0697], ["C", 0.6667, 0.5, 0.0697], ["C", 0.8333, 0.8333, 0.0697], ["C", 0.6667, 1.0, 0.0697], ["C", 0.8333, 0.3333, 0.0697], ["C", 0.0, 0.6667, 0.0697], ["C", 0.0, 0.1667, 0.0697], ["Si", 0.1667, 0.5, 0.1117], ["Si", 0.3333, 0.8333, 0.1117], ["Si", 0.1667, 1.0, 0.1117], ["Si", 0.3333, 0.3333, 0.1117], ["Si", 0.5, 0.6667, 0.1117], ["Si", 0.5, 0.1667, 0.1117], ["Si", 0.6667, 0.5, 0.1117], ["Si", 0.8333, 0.8333, 0.1117], ["Si", 0.6667, 1.0, 0.1117], ["Si", 0.8333, 0.3333, 0.1117], ["Si", 0.0, 0.6667, 0.1117], ["Si", 0.0, 0.1667, 0.1117], ["C", 0.1667, 0.6667, 0.1257], ["C", 0.3333, 0.0, 0.1257], ["C", 0.1667, 0.1667, 0.1257], ["C", 0.3333, 0.5, 0.1257], ["C", 0.5, 0.8333, 0.1257], ["C", 0.5, 0.3333, 0.1257], ["C", 0.6667, 0.6667, 0.1257], ["C", 0.8333, 0.0, 0.1257], ["C", 0.6667, 0.1667, 0.1257], ["C", 0.8333, 0.5, 0.1257], ["C", 0.0, 0.8333, 0.1257], ["C", 0.0, 0.3333, 0.1257], ["Si", 0.1667, 0.6667, 0.1675], ["Si", 0.3333, 0.0, 0.1675], ["Si", 0.1667, 0.1667, 0.1675], ["Si", 0.3333, 0.5, 0.1675], ["Si", 0.5, 0.8333, 0.1675], ["Si", 0.5, 0.3333, 0.1675], ["Si", 0.6667, 0.6667, 0.1675], ["Si", 0.8333, 0.0, 0.1675], ["Si", 0.6667, 0.1667, 0.1675], ["Si", 0.8333, 0.5, 0.1675], ["Si", 0.0, 0.8333, 0.1675], ["Si", 0.0, 0.3333, 0.1675], ["C", 1.0, 0.5, 0.1814], ["C", 0.1667, 0.8333, 0.1814], ["C", 0.0, 0.0, 0.1814], ["C", 0.1667, 0.3333, 0.1814], ["C", 0.3333, 0.6667, 0.1814], ["C", 0.3333, 0.1667, 0.1814], ["C", 0.5, 0.5, 0.1814], ["C", 0.6667, 0.8333, 0.1814], ["C", 0.5, 1.0, 0.1814], ["C", 0.6667, 0.3333, 0.1814], ["C", 0.8333, 0.6667, 0.1814], ["C", 0.8333, 0.1667, 0.1814], ["Si", 1.0, 0.5, 0.2234], ["Si", 0.1667, 0.8333, 0.2234], ["Si", 0.0, 0.0, 0.2234], ["Si", 0.1667, 0.3333, 0.2234], ["Si", 0.3333, 0.6667, 0.2234], ["Si", 0.3333, 0.1667, 0.2234], ["Si", 0.5, 0.5, 0.2234], ["Si", 0.6667, 0.8333, 0.2234], ["Si", 0.5, 1.0, 0.2234], ["Si", 0.6667, 0.3333, 0.2234], ["Si", 0.8333, 0.6667, 0.2234], ["Si", 0.8333, 0.1667, 0.2234], ["C", 0.1667, 0.6667, 0.2374], ["C", 0.3333, 0.0, 0.2374], ["C", 0.1667, 0.1667, 0.2374], ["C", 0.3333, 0.5, 0.2374], ["C", 0.5, 0.8333, 0.2374], ["C", 0.5, 0.3333, 0.2374], ["C", 0.6667, 0.6667, 0.2374], ["C", 0.8333, 0.0, 0.2374], ["C", 0.6667, 0.1667, 0.2374], ["C", 0.8333, 0.5, 0.2374], ["C", 0.0, 0.8333, 0.2374], ["C", 0.0, 0.3333, 0.2374], ["H", 0.1667, 0.6667, 0.2611], ["H", 0.3333, 0.0, 0.2611], ["H", 0.1667, 0.1667, 0.2611], ["H", 0.3333, 0.5, 0.2611], ["H", 0.5, 0.8333, 0.2611], ["H", 0.5, 0.3333, 0.2611], ["H", 0.6667, 0.6667, 0.2611], ["H", 0.8333, 0.0, 0.2611], ["H", 0.6667, 0.1667, 0.2611], ["H", 0.8333, 0.5, 0.2611], ["H", 0.0, 0.8333, 0.2611], ["H", 0.0, 0.3333, 0.2611], ["O", 0.5921, 0.9853, 0.9082], ["Sm", 0.1784, 0.9455, 0.8027], ["Sm", 0.0672, 0.922, 0.9241], ["O", 0.0269, 0.6929, 0.7968], ["Sm", 0.0673, 0.6741, 0.7464], ["Si", 0.443, 0.922, 0.8899], ["O", 0.9778, 0.9968, 0.9614], ["Sm", 0.5448, 0.3983, 0.7425], ["O", 0.1606, 0.8553, 0.9644], ["O", 0.7784, 0.2623, 0.6954], ["O", 0.8132, 0.3076, 0.7955], ["Sm", 0.0053, 0.34, 0.6748], ["O", 0.4973, 0.3182, 0.9117], ["O", 0.174, 0.4142, 0.9029], ["O", 0.3191, 0.3482, 0.8563], ["O", 0.8484, 0.1629, 0.6439], ["O", 0.9047, 0.1635, 0.9014], ["O", 0.0584, 0.7194, 0.9082], ["O", 0.628, 0.4566, 0.6949], ["O", 0.6772, 0.3399, 0.6436], ["Sm", 0.1641, 0.1308, 0.7366], ["O", 0.342, 0.1735, 0.963], ["O", 0.7415, 0.553, 0.877], ["Sm", 0.2116, 0.721, 0.9386], ["O", 0.6847, 0.8672, 0.7087], ["O", 0.0534, 0.5663, 0.6994], ["O", 0.3361, 0.6705, 0.6454], ["Sm", 0.546, 0.1593, 0.9343], ["O", 0.3582, 0.9988, 0.9059], ["Si", 0.501, 0.653, 0.9508], ["O", 0.389, 0.9346, 0.7923], ["O", 0.871, 0.8512, 0.8203], ["Si", 0.7722, 0.4162, 0.8716], ["O", 0.1629, 0.9307, 0.8523], ["O", 0.825, 0.6677, 0.9629], ["O", 0.8198, 0.6651, 0.6467], ["O", 0.3689, 0.2105, 0.7108], ["O", 0.2454, 0.6219, 0.8373], ["Sm", 0.7809, 0.9834, 0.929], ["Sm", 0.261, 0.5109, 0.7346], ["Sm", 0.6752, 0.0159, 0.6756], ["O", 0.0276, 0.5249, 0.9628], ["O", 0.5776, 0.2112, 0.7566], ["Sm", 0.3071, 0.3151, 0.9309], ["O", 0.6755, 0.0082, 0.8129], ["O", 0.0501, 0.2658, 0.824], ["O", 0.1569, 0.3353, 0.9631], ["O", 0.5551, 0.7197, 0.8512], ["O", 0.8217, 0.1678, 0.9621], ["O", 0.1824, 0.9274, 0.7493], ["Sm", 0.516, 0.1941, 0.677], ["O", 0.1716, 0.8338, 0.6462], ["O", 0.6697, 0.843, 0.6451], ["Sm", 0.7056, 0.5171, 0.9273], ["O", 0.5053, 0.6174, 0.9169], ["Sm", 0.3144, 0.3208, 0.8053], ["Sm", 0.7652, 0.7591, 0.8613], ["O", 0.6356, 0.28, 0.8557], ["Sm", 0.8187, 0.3076, 0.7475], ["Sm", 0.6332, 0.6676, 0.6781], ["O", 0.8319, 0.0947, 0.7487], ["Sm", 0.3698, 0.1602, 0.8678], ["Sm", 0.8376, 0.5063, 0.6764], ["Sm", 0.1277, 0.721, 0.863], ["Sm", 0.7978, 0.6651, 0.7858], ["O", 0.1468, 0.3172, 0.7063], ["O", 0.801, 0.8453, 0.761], ["Sm", 0.079, 0.2237, 0.8707], ["O", 0.4985, 0.5094, 0.9658], ["O", 0.0655, 0.4722, 0.7621], ["Sm", 0.5931, 0.1673, 0.8096], ["O", 0.2947, 0.7395, 0.7316], ["O", 0.9639, 0.9944, 0.7137], ["O", 0.6387, 0.8022, 0.9643], ["O", 0.3206, 0.3664, 0.7577], ["O", 0.8569, 0.8618, 0.9034], ["O", 0.3775, 0.1679, 0.8182], ["O", 0.8186, 0.5365, 0.7461], ["Sm", 0.024, 0.4581, 0.8111], ["O", 0.3483, 0.1862, 0.6456], ["Sm", 0.3323, 0.3547, 0.6763], ["Sm", 0.8847, 0.0492, 0.7971], ["O", 0.4962, 0.5085, 0.6437], ["Sm", 0.3607, 0.5643, 0.8732], ["Sm", 0.47, 0.8218, 0.8203], ["O", 0.6698, 0.3477, 0.964], ["Sm", 0.9729, 0.3464, 0.9298], ["O", 0.5771, 0.4916, 0.7892], ["O", 0.5152, 0.0178, 0.6437], ["O", 0.4709, 0.9854, 0.6977], ["O", 0.93, 0.489, 0.8548], ["O", 0.1648, 0.3327, 0.6437], ["O", 0.7908, 0.3753, 0.9069], ["Si", 0.8188, 0.9475, 0.7323], ["O", 0.3307, 0.7475, 0.895], ["O", 0.4475, 0.9566, 0.855], ["O", 0.1827, 0.1335, 0.9009], ["O", 0.1228, 0.1077, 0.7858], ["Sm", 0.2727, 0.7663, 0.679], ["O", 0.9907, 0.4914, 0.6431], ["Sm", 0.4049, 0.9774, 0.744], ["O", 0.4356, 0.5543, 0.7036], ["O", 0.3592, 0.6578, 0.9645], ["O", 0.4801, 0.9791, 0.9651]]}, "structure_after_r2scan": {"lattice_angstrom": [[9.228, 5.328, 0.0], [-9.228, 5.328, 0.0], [0.0, 0.0, 45.087]], "sites_fractional": [["Si", 0.9994, 0.5026, 0.607], ["Si", 0.1702, 0.8333, 0.6102], ["Si", 1.0, 0.9995, 0.6], ["Si", 0.1662, 0.3353, 0.6065], ["Si", 0.3348, 0.6664, 0.6073], ["Si", 0.3353, 0.1663, 0.6076], ["Si", 0.4965, 0.4974, 0.6064], ["Si", 0.6646, 0.8317, 0.6072], ["Si", 0.5023, 0.0012, 0.6065], ["Si", 0.6682, 0.334, 0.607], ["Si", 0.827, 0.664, 0.6095], ["Si", 0.8351, 0.1675, 0.6066], ["C", 0.1674, 0.668, 0.5939], ["C", 0.3329, 0.9995, 0.594], ["C", 0.1675, 0.167, 0.5935], ["C", 0.3318, 0.499, 0.5926], ["C", 0.501, 0.834, 0.5931], ["C", 0.5, 0.3321, 0.5932], ["C", 0.6651, 0.6662, 0.5937], ["C", 0.8328, 0.9989, 0.593], ["C", 0.6692, 0.1678, 0.593], ["C", 0.8329, 0.5027, 0.5937], ["C", 0.9993, 0.831, 0.5956], ["C", 0.9999, 0.3347, 0.5932], ["Si", 0.1673, 0.6672, 0.5524], ["Si", 0.3334, 0.9995, 0.5523], ["Si", 0.1675, 0.1672, 0.5511], ["Si", 0.3328, 0.5002, 0.5516], ["Si", 0.4998, 0.8329, 0.5518], ["Si", 0.5003, 0.3328, 0.5519], ["Si", 0.666, 0.666, 0.5521], ["Si", 0.8325, 0.9996, 0.5509], ["Si", 0.6672, 0.1674, 0.5518], ["Si", 0.8327, 0.5005, 0.5522], ["Si", 0.9998, 0.8318, 0.5519], ["Si", 0.9999, 0.3343, 0.5518], ["C", 0.1667, 0.5, 0.5381], ["C", 0.3333, 0.8333, 0.5381], ["C", 0.1667, 1.0, 0.5381], ["C", 0.3333, 0.3333, 0.5381], ["C", 0.5, 0.6667, 0.5381], ["C", 0.5, 0.1667, 0.5381], ["C", 0.6667, 0.5, 0.5381], ["C", 0.8333, 0.8333, 0.5381], ["C", 0.6667, 1.0, 0.5381], ["C", 0.8333, 0.3333, 0.5381], ["C", 0.0, 0.6667, 0.5381], ["C", 0.0, 0.1667, 0.5381], ["Si", 0.1667, 0.5, 0.4961], ["Si", 0.3333, 0.8333, 0.4961], ["Si", 0.1667, 1.0, 0.4961], ["Si", 0.3333, 0.3333, 0.4961], ["Si", 0.5, 0.6667, 0.4961], ["Si", 0.5, 0.1667, 0.4961], ["Si", 0.6667, 0.5, 0.4961], ["Si", 0.8333, 0.8333, 0.4961], ["Si", 0.6667, 1.0, 0.4961], ["Si", 0.8333, 0.3333, 0.4961], ["Si", 0.0, 0.6667, 0.4961], ["Si", 0.0, 0.1667, 0.4961], ["C", 0.1667, 0.6667, 0.4821], ["C", 0.3333, 0.0, 0.4821], ["C", 0.1667, 0.1667, 0.4821], ["C", 0.3333, 0.5, 0.4821], ["C", 0.5, 0.8333, 0.4821], ["C", 0.5, 0.3333, 0.4821], ["C", 0.6667, 0.6667, 0.4821], ["C", 0.8333, 0.0, 0.4821], ["C", 0.6667, 0.1667, 0.4821], ["C", 0.8333, 0.5, 0.4821], ["C", 0.0, 0.8333, 0.4821], ["C", 0.0, 0.3333, 0.4821], ["Si", 0.1667, 0.6667, 0.4403], ["Si", 0.3333, 0.0, 0.4403], ["Si", 0.1667, 0.1667, 0.4403], ["Si", 0.3333, 0.5, 0.4403], ["Si", 0.5, 0.8333, 0.4403], ["Si", 0.5, 0.3333, 0.4403], ["Si", 0.6667, 0.6667, 0.4403], ["Si", 0.8333, 0.0, 0.4403], ["Si", 0.6667, 0.1667, 0.4403], ["Si", 0.8333, 0.5, 0.4403], ["Si", 0.0, 0.8333, 0.4403], ["Si", 0.0, 0.3333, 0.4403], ["C", 1.0, 0.5, 0.4264], ["C", 0.1667, 0.8333, 0.4264], ["C", 0.0, 0.0, 0.4264], ["C", 0.1667, 0.3333, 0.4264], ["C", 0.3333, 0.6667, 0.4264], ["C", 0.3333, 0.1667, 0.4264], ["C", 0.5, 0.5, 0.4264], ["C", 0.6667, 0.8333, 0.4264], ["C", 0.5, 1.0, 0.4264], ["C", 0.6667, 0.3333, 0.4264], ["C", 0.8333, 0.6667, 0.4264], ["C", 0.8333, 0.1667, 0.4264], ["Si", 1.0, 0.5, 0.3844], ["Si", 0.1667, 0.8333, 0.3844], ["Si", 0.0, 0.0, 0.3844], ["Si", 0.1667, 0.3333, 0.3844], ["Si", 0.3333, 0.6667, 0.3844], ["Si", 0.3333, 0.1667, 0.3844], ["Si", 0.5, 0.5, 0.3844], ["Si", 0.6667, 0.8333, 0.3844], ["Si", 0.5, 1.0, 0.3844], ["Si", 0.6667, 0.3333, 0.3844], ["Si", 0.8333, 0.6667, 0.3844], ["Si", 0.8333, 0.1667, 0.3844], ["C", 0.1667, 0.6667, 0.3704], ["C", 0.3333, 0.0, 0.3704], ["C", 0.1667, 0.1667, 0.3704], ["C", 0.3333, 0.5, 0.3704], ["C", 0.5, 0.8333, 0.3704], ["C", 0.5, 0.3333, 0.3704], ["C", 0.6667, 0.6667, 0.3704], ["C", 0.8333, 0.0, 0.3704], ["C", 0.6667, 0.1667, 0.3704], ["C", 0.8333, 0.5, 0.3704], ["C", 0.0, 0.8333, 0.3704], ["C", 0.0, 0.3333, 0.3704], ["H", 0.1667, 0.6667, 0.3467], ["H", 0.3333, 0.0, 0.3467], ["H", 0.1667, 0.1667, 0.3467], ["H", 0.3333, 0.5, 0.3467], ["H", 0.5, 0.8333, 0.3467], ["H", 0.5, 0.3333, 0.3467], ["H", 0.6667, 0.6667, 0.3467], ["H", 0.8333, 0.0, 0.3467], ["H", 0.6667, 0.1667, 0.3467], ["H", 0.8333, 0.5, 0.3467], ["H", 0.0, 0.8333, 0.3467], ["H", 0.0, 0.3333, 0.3467], ["Si", 0.0043, 0.5056, 0.0], ["Si", 0.1651, 0.8419, 0.0013], ["Si", 0.997, 0.9998, 0.9976], ["Si", 0.162, 0.3302, 0.0002], ["Si", 0.3387, 0.6629, 0.0038], ["Si", 0.3354, 0.166, 0.9994], ["Si", 0.501, 0.4966, 0.0042], ["Si", 0.6655, 0.8299, 0.0037], ["Si", 0.493, 0.9925, 0.0005], ["Si", 0.6714, 0.3396, 0.0002], ["Si", 0.8353, 0.6692, 0.0], ["Si", 0.8266, 0.1644, 0.9989], ["C", 0.1727, 0.6722, 0.0134], ["C", 0.3333, 0.0016, 0.015], ["C", 0.1658, 0.1648, 0.0128], ["C", 0.3312, 0.4944, 0.0156], ["C", 0.5006, 0.8318, 0.0159], ["C", 0.5014, 0.3318, 0.0146], ["C", 0.6672, 0.6649, 0.0158], ["C", 0.8319, 0.0003, 0.0132], ["C", 0.6623, 0.1653, 0.0131], ["C", 0.8376, 0.5037, 0.0143], ["C", 0.9978, 0.836, 0.0144], ["C", 0.9961, 0.3325, 0.0133], ["Si", 0.1677, 0.6679, 0.0559], ["Si", 0.3333, 0.0008, 0.0561], ["Si", 0.1662, 0.1655, 0.0551], ["Si", 0.3324, 0.4983, 0.0569], ["Si", 0.5, 0.8335, 0.057], ["Si", 0.5, 0.3324, 0.0562], ["Si", 0.6674, 0.6663, 0.0568], ["Si", 0.8337, 0.0005, 0.0556], ["Si", 0.6658, 0.1665, 0.0553], ["Si", 0.8342, 0.5005, 0.0558], ["Si", 0.9996, 0.8344, 0.0558], ["Si", 0.9984, 0.3326, 0.0554], ["C", 0.1667, 0.5, 0.0697], ["C", 0.3333, 0.8333, 0.0697], ["C", 0.1667, 1.0, 0.0697], ["C", 0.3333, 0.3333, 0.0697], ["C", 0.5, 0.6667, 0.0697], ["C", 0.5, 0.1667, 0.0697], ["C", 0.6667, 0.5, 0.0697], ["C", 0.8333, 0.8333, 0.0697], ["C", 0.6667, 1.0, 0.0697], ["C", 0.8333, 0.3333, 0.0697], ["C", 0.0, 0.6667, 0.0697], ["C", 0.0, 0.1667, 0.0697], ["Si", 0.1667, 0.5, 0.1117], ["Si", 0.3333, 0.8333, 0.1117], ["Si", 0.1667, 1.0, 0.1117], ["Si", 0.3333, 0.3333, 0.1117], ["Si", 0.5, 0.6667, 0.1117], ["Si", 0.5, 0.1667, 0.1117], ["Si", 0.6667, 0.5, 0.1117], ["Si", 0.8333, 0.8333, 0.1117], ["Si", 0.6667, 1.0, 0.1117], ["Si", 0.8333, 0.3333, 0.1117], ["Si", 0.0, 0.6667, 0.1117], ["Si", 0.0, 0.1667, 0.1117], ["C", 0.1667, 0.6667, 0.1257], ["C", 0.3333, 0.0, 0.1257], ["C", 0.1667, 0.1667, 0.1257], ["C", 0.3333, 0.5, 0.1257], ["C", 0.5, 0.8333, 0.1257], ["C", 0.5, 0.3333, 0.1257], ["C", 0.6667, 0.6667, 0.1257], ["C", 0.8333, 0.0, 0.1257], ["C", 0.6667, 0.1667, 0.1257], ["C", 0.8333, 0.5, 0.1257], ["C", 0.0, 0.8333, 0.1257], ["C", 0.0, 0.3333, 0.1257], ["Si", 0.1667, 0.6667, 0.1675], ["Si", 0.3333, 0.0, 0.1675], ["Si", 0.1667, 0.1667, 0.1675], ["Si", 0.3333, 0.5, 0.1675], ["Si", 0.5, 0.8333, 0.1675], ["Si", 0.5, 0.3333, 0.1675], ["Si", 0.6667, 0.6667, 0.1675], ["Si", 0.8333, 0.0, 0.1675], ["Si", 0.6667, 0.1667, 0.1675], ["Si", 0.8333, 0.5, 0.1675], ["Si", 0.0, 0.8333, 0.1675], ["Si", 0.0, 0.3333, 0.1675], ["C", 1.0, 0.5, 0.1814], ["C", 0.1667, 0.8333, 0.1814], ["C", 0.0, 0.0, 0.1814], ["C", 0.1667, 0.3333, 0.1814], ["C", 0.3333, 0.6667, 0.1814], ["C", 0.3333, 0.1667, 0.1814], ["C", 0.5, 0.5, 0.1814], ["C", 0.6667, 0.8333, 0.1814], ["C", 0.5, 1.0, 0.1814], ["C", 0.6667, 0.3333, 0.1814], ["C", 0.8333, 0.6667, 0.1814], ["C", 0.8333, 0.1667, 0.1814], ["Si", 1.0, 0.5, 0.2234], ["Si", 0.1667, 0.8333, 0.2234], ["Si", 0.0, 0.0, 0.2234], ["Si", 0.1667, 0.3333, 0.2234], ["Si", 0.3333, 0.6667, 0.2234], ["Si", 0.3333, 0.1667, 0.2234], ["Si", 0.5, 0.5, 0.2234], ["Si", 0.6667, 0.8333, 0.2234], ["Si", 0.5, 1.0, 0.2234], ["Si", 0.6667, 0.3333, 0.2234], ["Si", 0.8333, 0.6667, 0.2234], ["Si", 0.8333, 0.1667, 0.2234], ["C", 0.1667, 0.6667, 0.2374], ["C", 0.3333, 0.0, 0.2374], ["C", 0.1667, 0.1667, 0.2374], ["C", 0.3333, 0.5, 0.2374], ["C", 0.5, 0.8333, 0.2374], ["C", 0.5, 0.3333, 0.2374], ["C", 0.6667, 0.6667, 0.2374], ["C", 0.8333, 0.0, 0.2374], ["C", 0.6667, 0.1667, 0.2374], ["C", 0.8333, 0.5, 0.2374], ["C", 0.0, 0.8333, 0.2374], ["C", 0.0, 0.3333, 0.2374], ["H", 0.1667, 0.6667, 0.2611], ["H", 0.3333, 0.0, 0.2611], ["H", 0.1667, 0.1667, 0.2611], ["H", 0.3333, 0.5, 0.2611], ["H", 0.5, 0.8333, 0.2611], ["H", 0.5, 0.3333, 0.2611], ["H", 0.6667, 0.6667, 0.2611], ["H", 0.8333, 0.0, 0.2611], ["H", 0.6667, 0.1667, 0.2611], ["H", 0.8333, 0.5, 0.2611], ["H", 0.0, 0.8333, 0.2611], ["H", 0.0, 0.3333, 0.2611], ["O", 0.59, 0.9856, 0.9046], ["Sm", 0.1472, 0.9231, 0.806], ["Sm", 0.0753, 0.919, 0.9236], ["O", 0.9979, 0.6572, 0.7981], ["Sm", 0.0461, 0.6634, 0.746], ["Si", 0.4357, 0.9162, 0.888], ["O", 0.9838, 0.9994, 0.9614], ["Sm", 0.5329, 0.3668, 0.7433], ["O", 0.1623, 0.8593, 0.9655], ["O", 0.7595, 0.2475, 0.6941], ["O", 0.8192, 0.2588, 0.7945], ["Sm", 0.9982, 0.3335, 0.6731], ["O", 0.5138, 0.3321, 0.9105], ["O", 0.1899, 0.4254, 0.9043], ["O", 0.3322, 0.3514, 0.8568], ["O", 0.8432, 0.1562, 0.6424], ["O", 0.9139, 0.1524, 0.9029], ["O", 0.0439, 0.6849, 0.9128], ["O", 0.5875, 0.434, 0.6937], ["O", 0.6723, 0.3338, 0.6429], ["Sm", 0.1234, 0.0925, 0.7354], ["O", 0.3504, 0.1719, 0.9633], ["O", 0.7981, 0.5479, 0.8717], ["Sm", 0.2333, 0.7314, 0.9411], ["O", 0.6565, 0.8459, 0.7094], ["O", 0.0385, 0.5416, 0.7004], ["O", 0.3442, 0.6671, 0.6427], ["Sm", 0.5585, 0.1623, 0.9349], ["O", 0.3491, 0.9871, 0.906], ["Si", 0.5105, 0.6528, 0.953], ["O", 0.3929, 0.9197, 0.7916], ["O", 0.898, 0.8627, 0.8136], ["Si", 0.7856, 0.3866, 0.8726], ["O", 0.0843, 0.8619, 0.8573], ["O", 0.8324, 0.6776, 0.9646], ["O", 0.8138, 0.6599, 0.6458], ["O", 0.3469, 0.1672, 0.7133], ["O", 0.2573, 0.6028, 0.8364], ["Sm", 0.7713, 0.964, 0.9278], ["Sm", 0.2454, 0.4979, 0.7338], ["Sm", 0.6704, 0.0066, 0.6756], ["O", 0.0285, 0.5277, 0.9643], ["O", 0.5791, 0.1916, 0.7576], ["Sm", 0.3142, 0.3187, 0.9318], ["O", 0.6753, 0.9953, 0.8198], ["O", 0.0696, 0.2653, 0.8211], ["O", 0.1586, 0.3352, 0.9643], ["O", 0.5912, 0.6982, 0.8451], ["O", 0.8128, 0.1572, 0.9623], ["O", 0.1601, 0.9058, 0.7531], ["Sm", 0.498, 0.1719, 0.6753], ["O", 0.1715, 0.8314, 0.6459], ["O", 0.6729, 0.8409, 0.6433], ["Sm", 0.7463, 0.5406, 0.9257], ["O", 0.5256, 0.6385, 0.9186], ["Sm", 0.309, 0.3121, 0.8052], ["Sm", 0.8221, 0.764, 0.8585], ["O", 0.6406, 0.2658, 0.8565], ["Sm", 0.8177, 0.2864, 0.7455], ["Sm", 0.6146, 0.659, 0.6765], ["O", 0.8415, 0.0689, 0.7454], ["Sm", 0.3874, 0.1757, 0.8698], ["Sm", 0.821, 0.4991, 0.6775], ["Sm", 0.1124, 0.6782, 0.8669], ["Sm", 0.7711, 0.6455, 0.7859], ["O", 0.1226, 0.2821, 0.7062], ["O", 0.7012, 0.8002, 0.7658], ["Sm", 0.0868, 0.2464, 0.8703], ["O", 0.504, 0.5075, 0.9667], ["O", 0.049, 0.4564, 0.7607], ["Sm", 0.5823, 0.1428, 0.8108], ["O", 0.2777, 0.7272, 0.7329], ["O", 0.9108, 0.8829, 0.7226], ["O", 0.6424, 0.8018, 0.9667], ["O", 0.3255, 0.3676, 0.7558], ["O", 0.8455, 0.8205, 0.9064], ["O", 0.3539, 0.1402, 0.8205], ["O", 0.7936, 0.5163, 0.7436], ["Sm", 0.0251, 0.4489, 0.8101], ["O", 0.3337, 0.1718, 0.6437], ["Sm", 0.3231, 0.3379, 0.6765], ["Sm", 0.8832, 0.0622, 0.7973], ["O", 0.4874, 0.493, 0.6419], ["Sm", 0.3979, 0.5746, 0.8733], ["Sm", 0.4778, 0.7943, 0.815], ["O", 0.681, 0.3569, 0.9643], ["Sm", 0.9818, 0.345, 0.9323], ["O", 0.5662, 0.4478, 0.7922], ["O", 0.5114, 0.0094, 0.6422], ["O", 0.4568, 0.9614, 0.6963], ["O", 0.9433, 0.4195, 0.8597], ["O", 0.1617, 0.3255, 0.6424], ["O", 0.7848, 0.3518, 0.9084], ["Si", 0.7752, 0.8947, 0.7358], ["O", 0.3325, 0.7418, 0.8946], ["O", 0.4283, 0.9388, 0.8529], ["O", 0.1883, 0.1373, 0.8995], ["O", 0.1204, 0.1026, 0.784], ["Sm", 0.2645, 0.7412, 0.6782], ["O", 0.9926, 0.5005, 0.643], ["Sm", 0.3876, 0.9683, 0.7433], ["O", 0.3887, 0.5603, 0.6946], ["O", 0.3653, 0.6498, 0.9662], ["O", 0.4731, 0.964, 0.965]]}, "definitions": "The barrier for holes is the channel's valence edge less the insulator's, and that for electrons is the insulator's conduction edge less the channel's. By our own rule, the glass's valence edge passes over one filled level for every 20 anions, which in oxides usually puts it 0.2 to 0.7 eV under the highest, and with nitrogen can put it further. Its conduction edge passes over up to as many empty levels that are spread over fewer than ten atoms.", "notes_on_the_results": {"known_limit": "Against 12 measured cases on GaN and SiC, ten of this method's conduction edges were within about 0.8 eV, as often high as low. MgO's was about 3 eV too low, and that of an oxide of Al and Ti 1.5 eV too high. So a change in the barrier for electrons between insulators was no better than predicting none. Where our DFT code holds a lanthanide's 4f shell in the core, it uses pslibrary's PAW files with an added f projector. That projector was set by agreement with VASP, so a repeat in VASP isn't wholly independent. "}, "run_times": ["r²SCAN and HSE06 on the channel's crystal in our DFT code (8 atoms): 8 s on 16 vCPUs (Intel Xeon).", "melt, quench and vibrations of the glass with PET-MAD, 6 runs (97 atoms): 747 to 2,359 s each on 4 vCPUs (AMD EPYC, Intel Xeon).", "r²SCAN relaxation of the glass in our DFT code, 6 runs (97 atoms): 131 to 551 s each on 16 vCPUs (AMD EPYC, Intel Xeon).", "levels of the glass in our DFT code, once with HSE06 and twice with dielectric-dependent PBE0, 6 runs (97 atoms): 190 to 382 s each on 16 vCPUs (AMD EPYC).", "melt and quench of the insulator on the channel with PET-MAD, 10 runs (272 atoms): 1,001 to 2,821 s each on 16 vCPUs (AMD EPYC).", "r²SCAN relaxation of the stack in our DFT code, 10 runs (368 atoms): 219 to 696 s each on 16 vCPUs (AMD EPYC, Intel Xeon)."]}